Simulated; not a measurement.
{"formula": "TlNdS2", "space_group": "R-3m", "property": "point defect", "of": {"defect": "Co on Nd's site"}, "method": {"name": "HSE06 supercell at one k-point, with the atoms held where r²SCAN+rVV10 left them after a search in PBEsol, and corrected for its size", "program": "VASP 6.6.1, with our DFT code for the band gap and the permittivities, and pydefect 0.10.1 for the correction", "known_error": "Twelve levels of V to Ni in five semiconductors, none an oxide or halide, lay 0.2 eV too near the valence band on average and up to 0.75."}, "notes": ["Charges from +4 to −4 were calculated, in a supercell of 48 atoms whose images lie 11.4 Å apart. There, at one mean-value k-point, away from Γ, VASP relaxed 51 defect structures with PBEsol, and then, with r²SCAN+rVV10, the best at each charge that the defect held. A relaxation stops, often at its first step in the second functional, once it is predicted to gain under 4 meV more in the first or 8 meV in the second, and that gain is counted. One that runs out of steps may have up to 50 meV left. The size correction (after Kumagai and Oba) uses a static permittivity of 20 to 27 by axis.", "Where Co has a partly filled d or f shell, its levels are less sure, since its structures and spins come from semilocal functionals, and a hybrid too can misplace such a shell.", "An electron that might trap itself beside it wasn't sought. Only the nearest neighbours are listed, so longer bonds may be left out.", "The remaining notes are on the crystal's structure and ground state.", "Nd is calculated as trivalent, with its 4f electrons held in the core, so their moment and levels are left out. Its PAW file is pslibrary's, regenerated with an added f projector that was set by agreement with VASP.", "The gap in r²SCAN+rVV10 is typically 20 to 30% too narrow, by our tests.", "The ground state's values with spin–orbit coupling are our DFT code's without it, plus the changes that VASP finds in r²SCAN, since our DFT code can't add it with our PAW files that hold 4f electrons in the core."], "caution": "Some of these results are doubtful; see the notes after them.", "structure": {"cell": {"a": 4.145, "c": 22.288}, "sites": [["Tl", "3a", 0, 0, 0], ["Nd", "3b", 0, 0, 0.5], ["S", "6c", 0, 0, 0.2358]], "relaxed_in": "r²SCAN+rVV10", "starting_structure": "a calculated one from the Materials Project"}, "values": {"host_band_gap_eV": 2.16, "stable_charges": [0, -1, -2], "further_charges_may_be_stable": true, "transition_levels": [{"charges": "0/-1", "above_valence_band_eV": null, "below_conduction_band_eV": null}, {"charges": "-1/-2", "above_valence_band_eV": 1.26, "below_conduction_band_eV": 0.89}]}, "ground_state": {"method": "r²SCAN+rVV10", "program": "our DFT code", "energy_above_hull_meV_per_atom": 0, "magnetic_order_without_4f_moments": "none"}, "notes_on_the_results": {"notes": ["VASP then ran HSE06 on five of the defect's structures and on the perfect cell, with the atoms held. Those are the states that were stable in r²SCAN or might become so, with any other spin that lay lowest in PBEsol but that neither of the two could hold, and the hybrid hasn't tested any other charge. The valence-band top is the perfect cell's highest level, moved by r²SCAN's step from its k-point to the true top, and the gap of 2.2 eV is HSE06's by our DFT code. These values leave out spin–orbit coupling, which hardly changes the ground state's gap. The 4f electrons of Nd are held in the core, so any band edge, level or trapping that they would bring is left out.", "As the Fermi level rises through the gap, the defect's charge goes from 0 to −1, then −2. (0/−1) isn't settled: at a charge of 0, a further hole may well be held like the one before it, but this method can't show by how much. (−1/−2) lies 1.26 eV above the valence-band top and 0.89 eV below the conduction-band bottom. It isn't known whether the defect can turn positive.", "Counting from the valence-band top, the study from r²SCAN+rVV10's energies, in the same gap, has (0/−1) not settled; (−1/−2) at 0.98 eV.", "At a charge of −1, with three unpaired electrons and 94% of the atoms' spin on one Co, it has 5 S at 2.44 to 2.64 Å, where Nd had 6 S at 2.85 Å (of which 1 S is now 3.47 Å away), and lies 0.4 Å off the site. At a charge of −2, with two unpaired electrons and 97% of the atoms' spin on one Co, it has 3 S at 2.30 Å, where Nd had 6 S at 2.85 Å (of which 3 S are now 3.83 to 3.89 Å away), and lies 1.2 Å off the site.", "These further numbers aren't settled. By HSE06's own states, at +1, 0, −1, −2 and −3, (0/−1) lies 0.98 eV inside the valence band."]}, "run_times": {"this_property": ["Our DFT code, r²SCAN single point, 2 runs (4 atoms): 5 s (100 k-points) and 6 s (392 k-points) on 4 vCPUs (AMD EPYC).", "Our DFT code, r²SCAN single point with band energies, 3 runs (4 atoms): from 6 s (100 k-points, bands at 42 k-points) to 8 s (100 k-points, bands at 68 k-points) on 4 vCPUs (AMD EPYC), summing to 20 s.", "Our DFT code, HSE06 single point with band energies, 2 runs (4 atoms, 100 k-points): 2.1 min (bands at 1 k-point) and 2.5 min (bands at 3 k-points) on 16 vCPUs (AMD EPYC).", "Our DFT code, r²SCAN DFPT Γ-point phonons, permittivity and Born charges with their ground state (4 atoms, 196 k-points, 256-point k-mesh for the field's response in a reduced basis, 1,920-point k-mesh for the sum of the electric susceptibility): 4.1 min on 4 vCPUs (AMD EPYC).", "pydefect, finite-size charge corrections, 66 runs: 2 to 3 s each on 4 vCPUs, summing to 2.3 min.", "Its runs, timed or not, include those on the perfect crystal, and the semilocal search for the defect's structures."]}}